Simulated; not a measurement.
{"property": "capture of carriers at a defect's level", "host": "monoclinic HfO₂", "formula": "HfO2", "space_group": "P2_1/c", "defect": "Ca on a site of Hf next to an interstitial F", "symbol": "Ca_Hf–F_i", "level": "(-2/-3)", "method": "Every value is calculated by DFT, and not measured, in our plane-wave PAW DFT code. Each is under its method's name: the screened hybrid HSE06; DD-r²SCAN, which is r²SCAN with a share of 1/ε∞ = 0.22 of unscreened exact exchange; the middle-range hybrid HISS; or plain r²SCAN, whose gap is too narrow. The cell has 144 sites, on r²SCAN's lattice, with one mean-value k-point and smooth cutoffs centred on 510 eV (HSE06 and HISS) and 570 eV (DD-r²SCAN and r²SCAN). Each charge's start came from a search of many sites, shapes and spins in r²SCAN and HSE06, on an earlier build. HSE06 relaxed those starts. To find two states that a downhill path joins, one charge's structure is then given the other charge and relaxed. Each method relaxed both states at those spins, and followed each along the line through the minima, with closed shells kept unpolarised. Lower electronic states were searched for at both minima's structures, and not at the other points. The points take a looser SCF tolerance than the default, which moved a test's energy by under 0.2 meV. Where the carrier leaves its orbital on the defect, the difference of the two curves is extended as a straight line. Levels have Kumagai and Oba's correction (Phys. Rev. B 89, 195205), and count from that method's own band edges. The ions beyond the cell are added, as a second vibration that a point charge displaces, to the relaxation energies, Huang–Rhys factors, light, barriers and cross-sections. Cross-sections follow Alkauskas, Yan and Van de Walle (Phys. Rev. B 90, 075202), on each method's anharmonic curves. All take HSE06's electron–phonon coupling with the bands within 26 meV of the edge, uncorrected for the cell's charge, and a point charge's Sommerfeld factor at HSE06's harmonic mean mass. That analysis is by our own code. There is no spin–orbit coupling, dispersion term, vibrational entropy or narrowing of the gap by vibrations.", "lab_check": {"result": "This kind missed most of the marks that were set before it was compared with measurements. Only its levels passed. The figures are HSE06's, mostly for Si, Ge and GaN, and no gate oxide or silicon nitride was checked.", "levels": "Passed in HSE06 and DD-r²SCAN, and missed in the other two. 55 of 57 were found, and missed by 0.13 eV on average (10% of the gap), and by up to 0.67. DD-r²SCAN's missed by 0.13, HISS's by 0.18 and r²SCAN's by 0.28. Differences within a host missed by 0.14 eV, which is 90% of their mean size, though those over 0.2 eV had the right sign in 93% of pairs. The only three in oxides (Ga₂O₃ and ZnO) were all about 0.4 eV too shallow (34 to 71% of their depth). HSE06's gaps of GaN and AlN are 8% too narrow, and the other hybrids' 5 to 16% too wide. Oxides' gaps may be further off.", "relaxation_energies": "Missed. 20 were too large by 0.17 eV on average (53% of the measured mean), as an offset and not a factor, and the other hybrids' were larger still. In GaN about 0.07 eV of that comes from how the measured ones are defined. Changes within a host were good to 28%, and those over 0.1 eV had the right sign in 96% of pairs. Ten phonon energies were 37% too low, largely as they leave out the ions beyond the cell.", "light": "Missed. All 16 energies were too low, by 0.45 eV on average (17%; DD-r²SCAN's missed by 12% and HISS's by 11%) and by up to 1.3 in ZnO, though changes over 0.2 eV within a host all had the right sign. Ten widths in GaN were within 11% on average, but their order was unreliable.", "cross_sections": "Missed badly. 30 of 44 got a value. The 16 that release under three times their relaxation energy were off by a median factor of 10, and by up to 10⁵. The other 14 were off by a median factor of about 6,000, and by up to 10¹⁰ or more, nearly all too low, as were all 7 at attractive centres.", "barriers": "Missed. The cross-sections' own had a value for only 11, which missed by 0.02 eV on average, or as much as their size. Of the 16 classical barriers on the curves, 8 were under 0.1 eV, and the rest were 0.12 to 2.3 eV. So a high barrier or a small cross-section here doesn't show that the real capture is slow."}, "known_error": "A random sample, of 69 levels of 25 defects, was repeated in HSE06 in a cell about twice as large, at one k-point. In gaps over 2 eV the levels moved by 0.3% of the gap on average, the relaxation energies by 1.5% of their mean and the barriers by 5% of theirs. In narrower gaps those were 1.3%, 7% and 27%, the last mostly in a few cases. Cross-sections typically moved under twofold, but at worst by over 10⁵ (in Ge). By the later, fuller set of those repeats, about one in nine distances between the minima, and one in seven Huang–Rhys factors, moved by 10% or more. Searching 26 crossings in all coordinates changed their barriers by about 20% of their mean, and lowered 5 by over 0.1 eV. In a small cell, VASP's HSE06 repeated 172 sums of the two relaxation energies to 0.3% of their mean in the wider gaps, and to 0.5% in the narrower. In one more it ended in another electronic state, and was 55% higher. A barrier that rests on an extended curve is rough. Searching 61 defects again, with three times the random moves, found a lower state at 7 of their 183 stable charges (4%).", "definitions": "Q is the mass-weighted distance along the straight line from the higher charge's minimum (x = 0) to the lower's (x = 1). A charge's relaxation energy is its energy at the other's structure above its own minimum. Its phonon energy is from the cell's curvature along Q about that minimum, and its Huang–Rhys factor counts the phonons in its relaxation. A barrier on the curves is the least classical energy at which the two states meet, with the carrier at its band's edge. Tunnelling or a crossing off the line can make a real activation energy far lower, and a repulsive centre's field adds to it. Marcus's is (released − λ)²/4λ, for the mean relaxation energy λ, where the two are within twofold. A capture is inverted if it releases more than the final charge's relaxation energy. Light's energies are vertical ones, between the level and that band's edge. They're given where they lie in the gap and both charges keep the carrier on the defect, and don't show that it glows. A width is at half height, for a Gaussian. It takes one vibration along the line for all those in the cell, and so is narrower than they would give wherever soft and stiff ones both take part. A cross-section is for direct capture by many phonons alone, into one final structure, and is the coefficient over √(3kT/m), with the density-of-states mass. It leaves out capture through excited or hydrogen-like states, other vibrations, Auger capture and light, so a real one can be far larger. The carrier is taken to be in its band, though many oxides trap holes by themselves. A host's atom between the sites, with an empty site beside it, has sometimes just swung aside by about 1 Å, with its bonds whole. A small v is a vacancy.", "notes_with_values_in_HSE06_unless_they_name_another_method": ["In this host HSE06 traps a hole with no defect, about 0.11 eV from its band's edge. So a defect binds one only by as much as its level is deeper than that.", "Some of these results are doubtful; see the notes after them."], "band_gap_eV": {"HSE06": 5.72, "DD-r²SCAN": 6.58, "HISS": 6.58, "r²SCAN": 4.59}, "level_above_valence_band_eV": {"HSE06": 2.33, "DD-r²SCAN": 2.8, "HISS": 2.87, "r²SCAN": 1.59}, "distance_between_the_minima_u½Å": {"HSE06": 3.46, "DD-r²SCAN": 3.42, "HISS": 3.42, "r²SCAN": 3.33}, "longest_move_of_an_atom_Å": {"HSE06": 0.39, "DD-r²SCAN": 0.37, "HISS": 0.36, "r²SCAN": 0.37}, "part_of_each_relaxation_energy_from_ions_beyond_the_cell_eV": 0.28, "states": [{"charge": -2, "net_spin_μB": 1, "structure_in_HSE06": "One O lies between the sites, with 4 O at 2.06 to 2.66 Å, 2 Hf at 2.13 Å, 1 F at 2.36 Å and 1 Ca at 2.45 Å. One Ca lies on a 7-fold site of Hf, with 7 O at 2.21 to 2.45 Å and 1 F at 2.34 Å. One F lies 0.90 Å from a 3-fold site of O, with 2 Hf at 2.12 to 2.22 Å, 5 O at 2.32 to 2.73 Å and 1 Ca at 2.34 Å.", "relaxation_is_a_rough_one_from_an_extended_curve_in": "r²SCAN", "relaxation_energy_eV": {"HSE06": 1.52, "DD-r²SCAN": 1.57, "HISS": 1.65, "r²SCAN": 1.31}, "phonon_energy_meV": {"HSE06": 32, "DD-r²SCAN": 33, "HISS": 33, "r²SCAN": 31}, "Huang_Rhys_factor": {"HSE06": 42.0, "DD-r²SCAN": 43.0, "HISS": 45.0, "r²SCAN": 37.0}}, {"charge": -3, "net_spin_μB": 0, "structure_in_HSE06": "One O lies between the sites, with 3 Hf at 2.01 to 2.82 Å, 1 F at 2.38 Å, 1 Ca at 2.40 Å and 3 O at 2.43 to 2.49 Å. One Ca lies on a 7-fold site of Hf, with 7 O at 2.20 to 2.53 Å and 1 F at 2.38 Å. One F lies between the sites, with 3 Hf at 2.11 to 2.77 Å, 5 O at 2.29 to 2.69 Å and 1 Ca at 2.38 Å. A 3-fold site of O is empty, 1.43 Å from the O, 1.84 Å from the Ca and 1.05 Å from the F.", "relaxation_energy_eV": {"HSE06": 1.84, "DD-r²SCAN": 1.86, "HISS": 1.91, "r²SCAN": 1.68}, "phonon_energy_meV": {"HSE06": 32, "DD-r²SCAN": 32, "HISS": 33, "r²SCAN": 31}, "Huang_Rhys_factor": {"HSE06": 52.0, "DD-r²SCAN": 52.0, "HISS": 53.0, "r²SCAN": 48.0}}], "electron_capture": {"reaction": "Ca_Hf–F_i(-2) + e⁻ → Ca_Hf–F_i(-3)", "centre": "repulsive", "energy_released_eV": {"HSE06": 3.39, "DD-r²SCAN": 3.78, "HISS": 3.71, "r²SCAN": 3.0}, "Marcus's_barrier_eV": {"HSE06": 0.44, "DD-r²SCAN": 0.62, "HISS": 0.52, "r²SCAN": 0.38}, "emitted_light_eV": {"HSE06": 1.55, "DD-r²SCAN": 1.92, "HISS": 1.8, "r²SCAN": 1.32}, "its_width_at_0_K_eV": {"HSE06": 0.67, "DD-r²SCAN": 0.67, "HISS": 0.68, "r²SCAN": 0.64}, "absorbed_light_that_frees_the_carrier_eV": {"HSE06": 4.91, "DD-r²SCAN": 5.35, "HISS": 5.36}, "doubts_on_the_cross_section": "The coupling along the line is very weak, as it is where symmetry forbids it, so other vibrations, or a band just past the edge, may carry the capture.", "direct_multiphonon_cross_section_at_300_K_cm²": {"HSE06": 2.8e-24, "DD-r²SCAN": "under 1e-24", "HISS": "under 1e-24", "r²SCAN": 1.5e-23}, "in_HSE06": {"coupling_eV_per_u½Å": 0.0014, "coupling_taken_at": "Ca_Hf–F_i(-3)", "Sommerfeld_factor_at_300_K": 0.00016, "coefficient_at_300_K_cm³_per_s": 2.6e-17, "cross_section_cm²": {"150 K": "under 1e-24", "450 K": 5.6e-23}, "its_activation_energy_near_300_K_eV": 0.2}}, "hole_capture": {"reaction": "Ca_Hf–F_i(-3) + h⁺ → Ca_Hf–F_i(-2)", "centre": "attractive", "energy_released_eV": {"HSE06": 2.33, "DD-r²SCAN": 2.8, "HISS": 2.87, "r²SCAN": 1.59}, "barrier_rests_on_an_extended_curve_in": "HSE06, DD-r²SCAN, HISS and r²SCAN", "barrier_on_the_curves_eV": {"r²SCAN": 0.02}, "Marcus's_barrier_eV": {"HSE06": 0.06, "DD-r²SCAN": 0.17, "HISS": 0.17, "r²SCAN": 0.0}, "emitted_light_eV": {"HSE06": 0.81, "DD-r²SCAN": 1.23, "HISS": 1.22}, "its_width_at_0_K_eV": {"HSE06": 0.52, "DD-r²SCAN": 0.55, "HISS": 0.57}, "absorbed_light_that_frees_the_carrier_eV": {"HSE06": 4.17, "DD-r²SCAN": 4.66, "HISS": 4.78, "r²SCAN": 3.27}, "doubts_on_the_cross_section": "With the coupling at Ca_Hf–F_i(-3) instead, HSE06 gives 3.7e-17 cm². An attractive centre often captures much faster through its hydrogen-like states. A value over 1.4e-14 cm² passes what s-wave scattering allows at 300 K, so it only shows that the capture is very fast.", "direct_multiphonon_cross_section_at_300_K_cm²": {"HSE06": 7.1e-15, "DD-r²SCAN": 5.6e-17, "HISS": 1.3e-16, "r²SCAN": 1.7e-13}, "its_range_among_the_hybrids_in_decades": 2.1, "in_HSE06": {"coupling_eV_per_u½Å": 0.012, "coupling_taken_at": "Ca_Hf–F_i(-2)", "Sommerfeld_factor_at_300_K": 45.0, "coefficient_at_300_K_cm³_per_s": 4.7e-08, "cross_section_cm²": {"150 K": 5.5e-15, "450 K": 1e-14}, "its_activation_energy_near_300_K_eV": 0.02}}, "agreement_between_methods": {"the_level_lies": {"in the gap's lower half": "HSE06, DD-r²SCAN, HISS and r²SCAN"}, "the_lower_barrier_on_the_curves_is": {"the hole's": "HSE06, DD-r²SCAN, HISS and r²SCAN"}, "the_electron's_capture_is": {"inverted": "HSE06, DD-r²SCAN, HISS and r²SCAN"}, "the_hole's_capture_is": {"inverted": "HSE06, DD-r²SCAN, HISS and r²SCAN"}, "range_of_λ_among_the_hybrids_as_percent_of_its_mean": 6}, "atoms_in_HSE06": {"orbital_that_takes_the_carrier": "By Löwdin's projections at x = 0.5 and one k-point, which can make like atoms differ, it has 57% on O1 (mostly p) and 27% on O2 (mostly p), and 2% on the half of the atoms that is furthest from the defect.", "bonds_and_near_distances_that_change_most_Å_from_-2_to_-3": ["O1–Hf5 3.219 → 2.816", "O1–O2 2.06 → 2.43", "Hf4–F1 2.908 → 2.770", "O11–Hf2 2.277 → 2.401", "Hf1–O1 2.131 → 2.008", "O9–Ca1 2.427 → 2.526", "Hf2–O10 2.238 → 2.315"], "columns": "atom | place at x = 0, in Å from the defect's middle | move to x = 1, in Å | moments at x = 0 and 1, in μB | Bader charges likewise", "nearest_atoms": ["O1 | 0.93 -0.15 -1.04 | 0.23 -0.10 0.30 | 0.60 0.00 | -0.95 -1.35", "Ca1 | -1.16 -0.76 0.09 | 0.11 0.02 -0.04 | 0.01 0.00 | 1.61 1.60", "F1 | 0.24 0.91 0.96 | -0.04 0.13 0.06 | 0.00 0.00 | -0.81 -0.82", "O2 | 1.03 1.36 -2.44 | 0.02 0.06 -0.07 | 0.33 0.00 | -1.17 -1.35", "Hf1 | 1.65 1.74 -0.38 | -0.04 -0.06 -0.03 | 0.00 0.00 | 2.78 2.74", "Hf2 | 2.02 -0.45 -2.84 | -0.06 0.04 0.11 | 0.00 0.00 | 2.76 2.75", "O3 | -0.11 -2.58 -0.58 | -0.06 -0.08 0.03 | 0.02 0.00 | -1.33 -1.34", "Hf3 | 1.21 -0.43 2.44 | 0.01 0.01 -0.02 | 0.00 0.00 | 2.76 2.76", "O4 | -1.98 0.75 -1.39 | 0.03 0.00 -0.02 | 0.00 0.00 | -1.40 -1.41", "O5 | -0.42 -1.52 2.12 | 0.01 0.01 -0.02 | 0.00 0.00 | -1.35 -1.35", "O6 | -0.04 0.97 3.26 | -0.01 -0.03 0.03 | 0.00 0.00 | -1.34 -1.34", "O7 | -2.46 0.79 1.40 | 0.01 -0.01 -0.01 | 0.00 0.00 | -1.39 -1.39", "O8 | -2.45 -1.95 -1.58 | 0.00 0.00 0.00 | 0.00 0.00 | -1.41 -1.41", "O9 | -2.90 -2.02 1.21 | 0.01 0.00 0.00 | 0.00 0.00 | -1.41 -1.41", "Hf4 | -1.67 2.14 2.77 | 0.02 -0.01 -0.01 | 0.00 0.00 | 2.77 2.77", "Hf5 | 3.84 -0.86 0.13 | -0.07 0.01 -0.01 | 0.00 0.00 | 2.77 2.77", "O10 | 3.64 0.69 -3.88 | 0.00 0.00 0.00 | 0.00 0.00 | -1.41 -1.42", "O11 | 3.16 -1.98 -4.08 | 0.00 -0.01 0.01 | 0.00 0.00 | -1.41 -1.41"]}, "curves_in_HSE06": {"columns": "x | Q in u½Å | the cell's energy in eV above its own minimum, of Ca_Hf–F_i(-2) | of Ca_Hf–F_i(-3). Brackets mark a point that the curve leaves out, as one charge's electrons are changing their state there or before it, and a dash one that wasn't obtained.", "points": ["-1.24 | -4.27 | 2.599 | (7.234)", "-0.92 | -3.19 | 1.409 | (5.863)", "-0.62 | -2.14 | 0.614 | 4.233", "-0.32 | -1.10 | 0.156 | 2.765", "0.00 | 0.00 | 0.000 | 1.556", "0.25 | 0.86 | 0.089 | 0.857", "0.50 | 1.73 | 0.341 | 0.373", "0.75 | 2.59 | 0.732 | 0.092", "1.00 | 3.46 | 1.232 | 0.000", "1.31 | 4.52 | (1.921) | 0.134", "1.65 | 5.71 | (2.412) | 0.597", "2.00 | 6.92 | – | 1.404", "2.36 | 8.16 | – | 2.616"]}, "host_crystal": {"primitive_cell_Å": ["5.1136 0.0000 -0.0068", "0.0000 5.1816 0.0000", "-0.8647 0.0000 5.2237"], "supercell_matrix": [[-1, 2, -1], [1, 2, 1], [2, -1, -1]], "nearest_image_Å": 12.4, "means_over_directions_in_r²SCAN": {"optical_permittivity": 4.55, "static_permittivity": 17.6, "mean_longitudinal_optical_phonon_meV": 83}, "masses_of_one_band_and_valley_in_HSE06": {"electron": {"density_of_states": 1.6, "harmonic_mean": 1.3}, "hole": {"density_of_states": 3.1, "harmonic_mean": 2.7}}}, "notes_on_the_results": {"notes_with_values_in_HSE06_unless_they_name_another_method": ["Ca_Hf–F_i(-2) is never the lowest charge (a negative U), by at least 0.20 eV: -1 and -3 are equal at 2.14 eV from the valence band's edge.", "This Ca_Hf–F_i(-3) lies 0.38 eV above the lowest that was found at that charge, and so is metastable. The level between the two charges' lowest states is at 1.95 eV from the valence band's edge."]}, "run_times": ["HSE06 relaxation and search for lower electronic states in our DFT code, 4 runs (145 atoms): 29 to 44 s each on one H100.", "HSE06 in our DFT code: both charges' relaxations, the points of both curves, and the searches for lower electronic states (145 atoms): 236 s on one H100.", "HSE06 relaxation of the perfect supercell, and band edges in the primitive cell, in our DFT code (144 atoms): 19 s on one H200.", "HSE06 electron–phonon couplings with the band edges in our DFT code (145 atoms): 170 s on one H100.", "DD-r²SCAN in our DFT code: both charges' relaxations, the points of both curves, and the searches for lower electronic states (145 atoms): 358 s on one H100.", "DD-r²SCAN relaxation of the perfect supercell, and band edges in the primitive cell, in our DFT code (144 atoms): 26 s on one H200.", "HISS in our DFT code: both charges' relaxations, the points of both curves, and the searches for lower electronic states (145 atoms): 298 s on one H100.", "HISS relaxation of the perfect supercell, and band edges in the primitive cell, in our DFT code (144 atoms): 49 s on one H200.", "r²SCAN in our DFT code: both charges' relaxations, the points of both curves, and the searches for lower electronic states (145 atoms): 1,351 s on 32 vCPUs (AMD EPYC 9755).", "r²SCAN relaxation of the perfect supercell, and band edges in the primitive cell, in our DFT code (144 atoms): 21 s on 32 vCPUs (AMD EPYC)."]}